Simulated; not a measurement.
{"formula": "VMo6", "space_group": "R-3m", "property": "electric field gradients and quadrupole couplings", "method": {"name": "r²SCAN", "program": "dft", "known_error": "In our tests on 74 crystals, 83 quadrupole couplings of various elements lay typically 10% from the measured ones, and within 25% four times in five, though small ones can be far off."}, "notes": ["The gradients are for atoms at rest. Vzz is the tensor's principal value of largest size. A coupling is the size of eQVzz/h, for the isotope's tabulated quadrupole moment Q (Stone, IAEA, INDC(NDS)-0833, 2021). A site's number counts its element's sites in the structure's order."], "caution": "Some of these results are doubtful; see the notes after them.", "values": {"sites": {"V": {"Vzz_1e21_V_per_m2": 0.02}, "Mo1": {"Vzz_1e21_V_per_m2": 0.41, "asymmetry": 0.0, "isotope": "95Mo", "quadrupole_coupling_size_MHz": 0.218, "highest_NQR_line_MHz": 0.065}, "Mo2": {"Vzz_1e21_V_per_m2": -0.35, "asymmetry": 0.0, "isotope": "95Mo", "quadrupole_coupling_size_MHz": 0.188, "highest_NQR_line_MHz": 0.056}, "Mo3": {"Vzz_1e21_V_per_m2": 0.04, "asymmetry": 0.0, "isotope": "95Mo", "quadrupole_coupling_size_MHz": 0.022, "highest_NQR_line_MHz": 0.006}}}, "structure": {"cell": {"a": 4.424, "c": 18.951}, "sites": [["V", "3a", 0, 0, 0], ["Mo", "6c", 0, 0, 0.1425], ["Mo", "6c", 0, 0, 0.2862], ["Mo", "6c", 0, 0, 0.4273]], "relaxed_in": "r²SCAN", "starting_structure": "a calculated one from the Alexandria database"}, "ground_state": {"method": "r²SCAN", "program": "dft", "energy_above_hull_meV_per_atom": 2, "magnetic_order": "none"}, "notes_on_the_results": {"notes": ["At V, a coarser mesh of k-points changes the gradient by 38%.", "By Löwdin's projections, V's d orbitals hold 3.84 electrons, and dxy + dx²−y² − (dxz + dyz)/2 − dz² is 0.00, with z along the axis of Vzz. These counts move charge from anions to cations, so they compare only between sites with like neighbours, and to about 0.03 electron. A positive imbalance makes Vzz more positive, but uneven p orbitals, which aren't counted, often outweigh it.", "At Mo1, Mo2 and Mo3, a coarser mesh of k-points may change the gradient by up to a quarter, or by 0.04 × 10²¹ V/m² where it is small.", "At V the asymmetry comes out as 0.00, with Vzz along c (towards a neighbouring Mo), and 51V's coupling and highest NQR line as 0.026 and 0.006 MHz. Only Vzz is given as a value, and it shows only that the gradient is near zero, since in a metal so small a one may be mostly the k-mesh's noise."]}, "run_times": {"this_property": ["r²SCAN single point with electric field gradients (7 atoms, 4,000 k-points): 12 s on 16 vCPUs (AMD EPYC).", "r²SCAN single point with electric field gradients (7 atoms, 2,048 k-points): 19 s on 4 vCPUs (AMD EPYC).", "r²SCAN single point (7 atoms, 864 k-points): 15 s on 4 vCPUs (AMD EPYC).", "Together these used 5.5 vCPU-minutes."]}}